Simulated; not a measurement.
{"formula": "Sr3Ti2O7", "space_group": "I4/mmm", "property": "the gap's shift by zero-point motion and by warming, and its slope", "method": {"name": "the gap with temperature, starting from the crystal as relaxed in r²SCAN", "program": "VASP 6.6.1; our DFT code; the learned potential PET-OMAD; the learned potential PET-MAD", "settings": {"functional": "r2SCAN"}, "run_in": "r²SCAN", "by_quantity": ["band gap: r²SCAN's gap plus its shift to 300 K, by r²SCAN's harmonic phonons, and in part a learned potential's expansion of a structure that it relaxed and DFT didn't", "slope of the gap with temperature, zero-point shift of the gap: r²SCAN's harmonic phonons, and in part a learned potential's expansion of a structure that it relaxed and DFT didn't"], "in_general": "Second-order perturbation theory (Allen, Heine and Cardona, non-adiabatic) shifts the ground state's band edges by PBEsol's or r²SCAN's harmonic phonons, corrected for long polar waves. Thermal expansion comes from a learned potential, which relaxes the crystal itself, and its effect from the ground state's method. Anharmonicity, spin–orbit coupling and excitons are omitted. PBE's zero-point shifts mostly lie within 25% of measured ones (Miglio and others, 2020), and slopes are usually too gentle. A run that names no functional takes r²SCAN where the tool allows that for the crystal, and otherwise PBEsol. In our tests on 15 crystals, r²SCAN's zero-point shifts were 40% over measured ones at the median. PBEsol's shifts are ABINIT's or Quantum ESPRESSO 7.5's, with our own pseudopotentials. r²SCAN's are VASP's, from displaced supercells. Our scripts join the sums and work out α, the expansion, supercells' force constants and, outside ABINIT, the longest waves."}, "caution": "Some of these results are doubtful; see the notes after them.", "structure": {"cell": {"a": 3.902, "c": 20.343}, "sites": [["Sr", "2a", 0, 0, 0], ["Sr", "4e", 0, 0, 0.1843], ["Ti", "4e", 0, 0, 0.4024], ["O", "2b", 0, 0, 0.5], ["O", "4e", 0, 0, 0.3064], ["O", "8g", 0, 0.5, 0.0961]], "relaxed_in": "r²SCAN", "starting_structure": "a measured one from the Crystallography Open Database"}, "values": {"zero-point_shift_of_the_gap_with_r²SCAN's_phonons_in_meV": -444, "shift_of_the_gap_at_300_K_from_the_static_crystal's_with_r²SCAN's_phonons_in_meV": -444, "change_of_the_gap_with_temperature_near_300_K_with_r²SCAN's_phonons_in_meV/K": -0.134, "change_of_the_gap_with_temperature_near_300_K_at_a_fixed_lattice_with_r²SCAN's_phonons_in_meV/K": -0.055, "zero-point_shift_of_the_gap_at_a_fixed_lattice_with_r²SCAN's_phonons_in_meV": -428, "shift_of_the_gap_at_300_K_at_a_fixed_lattice_with_r²SCAN's_phonons_in_meV": -412, "band_gap_at_300_K_with_r²SCAN's_phonons_in_eV": 1.9, "Fröhlich_coupling_α_of_the_more_strongly_coupled_carrier_with_r²SCAN's_phonons": 3.4}, "notes_on_the_results": {"notes": ["The gap with temperature, by the non-adiabatic theory of Allen, Heine and Cardona in VASP, with r²SCAN's electrons and harmonic phonons in the ground state's own cell. Between the ground state's band edges this calculation has a gap of 2.37 eV.", "At a fixed lattice, zero-point motion moves the valence edge (at the zone-boundary point k = (0.5, 0.5, 0)) by +273 meV and the conduction edge (at Γ) by −155, and so the gap by −428. At 300 K these are +286, −126 and −412 meV.", "For comparison, the long-range field of polar phonons alone would bind a hole by 272 meV (α = 3.4, with ⟨√m⟩² = 1.8 electron masses), and an electron by 188 meV (α = 2.4, with ⟨√m⟩² = 0.91 electron masses). That is Fröhlich's αħω, with ε∞ = 4.9, ε₀ = 72.4 and a mean polar phonon of 80 meV. The Born charges and ε∞ are by perturbation theory in our DFT code, with r²SCAN.", "The phonons' mean energy is 39 meV. The atoms' root mean square displacements along one axis at 0 and 300 K are, in pm: O 5.9 and 8.7; Ti 3.8 and 6.3; Sr 4.0 and 8.0.", "The thermal expansion is by the quasi-harmonic approximation to first order, in the learned potential PET-OMAD, on a structure that the potential relaxed and DFT didn't. Put on the ground state's own cell, it changes the volume by +0.79% at 0 K and +1.52% at 300 K, by which temperature it has changed a by +0.53% and c by +0.46%. In r²SCAN that moves the gap by −16 and −32 meV, with a slope of −0.079 meV/K near 300 K. A second learned potential, PET-MAD, gives its own expansion, likewise of a structure that it relaxed, by which the gap in r²SCAN moves by −16 and −31 meV, with a slope of −0.079 meV/K. Such potentials' expansions are typically 10 to 20% off measurement, and they often err on which axis expands more.", "In all, the gap lies −444 meV from the static crystal's at 0 K, and −444 meV at 300 K. Near 300 K it changes by −0.134 meV/K: −0.055 by vibrations and −0.079 by expansion. With r²SCAN's static gap of 2.35 eV, that leaves 1.90 eV at 300 K.", "The phonons were calculated in one supercell, of 108 atoms and with one wave vector for its electrons, and interpolated to a mesh of 20×20×20, with a correction for longer polar waves. Halving that mesh moves the shifts at 0 and 300 K by 37 and 31 meV, and the slope by 0.04 meV/K. The sum's broadening, of 20 meV, makes the polar phonons' part of the slope a tenth or two too steep."], "on_the_method": {"caveats": ["A second learned potential, PET-MAD, gives its own expansion, likewise of a structure that it relaxed, by which the gap in r²SCAN moves by −16 and −31 meV, with a slope of −0.079 meV/K. Such potentials' expansions are typically 10 to 20% off measurement, and they often err on which axis expands more."]}}, "run_times": {"this_calculation": ["Our DFT code, r²SCAN single point, 8 runs (12 atoms): from 7 s (100 k-points) to 9 s (256 k-points) on 4 vCPUs, summing to 62 s.", "Our DFT code, r²SCAN DFPT permittivity and Born charges with their ground state (12 atoms, 100 k-points, further k-points of its own for the field's response): 11 s on 16 vCPUs (AMD EPYC).", "The learned potential PET-OMAD, relaxation, and quasi-harmonic phonons in supercells (12-atom unit cell): 78 s on 4 vCPUs (AMD EPYC).", "Our DFT code, r²SCAN single point with band energies, 12 runs (12 atoms, 64 k-points): from 4 s (bands at 16 k-points) to 8 s (bands at 29 k-points) on 4 vCPUs, summing to 68 s.", "The learned potential PET-MAD, relaxation, and quasi-harmonic phonons in supercells (12-atom unit cell): 2.0 min on 4 vCPUs (AMD EPYC)."]}}